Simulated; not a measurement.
{"formula": "ZrPd5", "space_group": "Cmmm", "property": "Bader charges", "method": {"name": "r²SCAN, with Bader's analysis of the density", "program": "our DFT code", "known_error": "In our tests on over 100 crystals, our DFT code's and VASP's mean charges of an element differed by 0.01 e in the median, and by about 0.3 e at most, in perchlorates, where our DFT code's match a calculation with all the electrons."}, "notes": ["Sites are numbered by element in the order of the structure's list, and are given only where an element's atoms differ by 0.05 e or more.", "A Bader charge is not an oxidation state: in a salt it's usually smaller, and in an alloy it also counts how the atoms share the space.", "Our own script averages the atoms' charges, and gives any maximum of the density on a bond between two like atoms of a non-metal or metalloid to those atoms.", "Electrons between the atoms, as in an electride, count as an atom's unless the density has a maximum there."], "values": {"mean_charges_e": {"Zr": 1.84, "Pd": -0.37}, "charges_of_unlike_sites_e": {"Pd1": -0.49, "Pd2": -0.34, "Pd3": -0.34}, "mean_basin_volumes_Å3": {"Zr": 12.2, "Pd": 16.4}}, "structure": {"cell": {"a": 4.002, "b": 11.763, "c": 4.001}, "sites": [["Zr", "2a", 0, 0, 0], ["Pd", "2c", 0.5, 0, 0.5], ["Pd", "4i", 0, 0.3359, 0], ["Pd", "4j", 0, 0.1671, 0.5]], "relaxed_in": "r²SCAN", "starting_structure": "a calculated one from the Open Quantum Materials Database"}, "ground_state": {"method": "r²SCAN", "program": "our DFT code", "energy_above_hull_meV_per_atom": 0, "magnetic_order": "none"}, "run_times": {"this_property": ["Our DFT code, r²SCAN single point with Bader charges (6 atoms, 864 k-points): 28 s on 4 vCPUs (AMD EPYC)."]}}